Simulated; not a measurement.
{"formula": "ZnInGaO4", "space_group": "Cmcm", "property": "Seebeck coefficient against doping and temperature", "of": {"carriers": "holes"}, "method": {"name": "Boltzmann equation at a constant relaxation time, on r²SCAN's bands with spin–orbit coupling", "program": "The DFT code and BoltzTraP2 26.3.1"}, "notes": ["BoltzTraP2 interpolated the bands from 191 k-points that symmetry leaves distinct, and misses further points near the edges by about 1 meV.", "Each mass is that of one parabolic band with as many holes and the same conductivity or Seebeck coefficient.", "While one sign of carrier conducts, the coefficient depends on how the relaxation time changes with energy, and not on its length. The second set of values has scattering in proportion to the density of states, which in doped crystals missed measurements by more, nearly always falling short, and sometimes had the wrong sign.", "Doping only moves the Fermi level in the static crystal's bands, which is crude at 10²¹ per cm³. Phonon drag and polarons are left out, and whether the crystal can be so doped or so heated isn't calculated.", "The remaining notes are on the crystal's structure and ground state.", "The gap of an oxide of Zn, Cd, In or tetravalent Sn in r²SCAN is often half the real one."], "caution": "Some of these results are doubtful; see the notes after them.", "structure": {"cell": {"a": 5.797, "b": 8.96, "c": 6.419}, "sites": [["Zn", "4c", 0, 0.3383, 0.25], ["In", "4a", 0, 0, 0], ["Ga", "4c", 0, 0.6536, 0.25], ["O", "8f", 0, 0.2367, 0.5119], ["O", "8g", 0.2389, 0.5086, 0.25]], "relaxed_in": "r²SCAN", "starting_structure": "a calculated one from the Alexandria database"}, "values": {"net_doping_per_cm3": [1e+18, 1e+19, 1e+20, 1e+21], "seebeck_coefficient_microvolt_per_K": {"300 K": [684, 486, 293, 126], "600 K": [776, 578, 380, 190], "900 K": [816, 618, 420, 224]}, "seebeck_coefficient_with_scattering_by_density_of_states_microvolt_per_K": {"300 K": [609, 412, 223, 94], "600 K": [727, 529, 334, 159], "900 K": [748, 585, 388, 200]}, "seebeck_coefficient_by_axis_microvolt_per_K": {"a": {"300 K": [690, 492, 299, 130], "600 K": [781, 583, 385, 194], "900 K": [820, 622, 424, 227]}, "b": {"300 K": [605, 407, 210, 38], "600 K": [707, 509, 314, 152], "900 K": [788, 603, 408, 237]}, "c": {"300 K": [665, 467, 274, 107], "600 K": [744, 546, 349, 156], "900 K": [776, 579, 380, 182]}}, "conductivity_over_relaxation_time_1e18_per_ohm_m_s": {"300 K": [0.013, 0.13, 1.3, 12], "600 K": [0.012, 0.12, 1.2, 12], "900 K": [0.011, 0.11, 1.1, 11]}, "conductivity_over_relaxation_time_by_axis_1e18_per_ohm_m_s": {"a": {"300 K": [0.032, 0.32, 3.2, 31], "600 K": [0.031, 0.31, 3.1, 31], "900 K": [0.03, 0.3, 3.0, 30]}, "b": {"300 K": [0.0011, 0.011, 0.1, 0.42], "600 K": [0.00054, 0.0054, 0.052, 0.36], "900 K": [0.00042, 0.0042, 0.041, 0.36]}, "c": {"300 K": [0.0054, 0.054, 0.52, 4.3], "600 K": [0.0041, 0.041, 0.41, 3.6], "900 K": [0.0033, 0.033, 0.33, 3.0]}}, "undoped_seebeck_coefficient_microvolt_per_K": {"900 K": -709}, "undoped_seebeck_coefficient_with_scattering_by_density_of_states_microvolt_per_K": {"900 K": -850}, "undoped_seebeck_coefficient_by_axis_microvolt_per_K": {"a": {"900 K": -442}, "b": {"900 K": -900}, "c": {"900 K": -846}}, "undoped_conductivity_over_relaxation_time_1e18_per_ohm_m_s": {"900 K": 0.00058}, "undoped_conductivity_over_relaxation_time_by_axis_1e18_per_ohm_m_s": {"a": {"900 K": 0.00066}, "b": {"900 K": 0.00054}, "c": {"900 K": 0.00054}}, "undoped_carriers_of_each_sign_per_cm3": {"900 K": 4600000000000000.0}, "fermi_level_below_the_valence_band_top_eV": {"300 K": [-0.14, -0.08, -0.01, 0.07], "600 K": [-0.33, -0.21, -0.09, 0.05], "900 K": [-0.55, -0.37, -0.19, 0.01]}, "conductivity_mass_in_electron_masses": {"300 K": [2.2, 2.2, 2.2, 2.3], "600 K": [2.3, 2.3, 2.4, 2.4], "900 K": [2.5, 2.5, 2.5, 2.5]}, "seebeck_mass_in_electron_masses": {"300 K": [4.4, 4.4, 4.5, 4.8], "600 K": [4.5, 4.5, 4.5, 4.4], "900 K": [4.1, 4.1, 4.0, 3.9]}, "highest_power_factor_over_relaxation_time_1e10_W_per_m_K2_s": {"300 K": 19, "600 K": 42, "900 K": 56}, "doping_at_that_power_factor_per_cm3": {"300 K": 9e+20, "600 K": 1e+21, "900 K": 1e+21}, "seebeck_coefficient_at_that_power_factor_microvolt_per_K": {"300 K": 136, "600 K": 190, "900 K": 224}, "gap_of_these_bands_eV": 1.59}, "ground_state": {"method": "r²SCAN", "program": "dft", "energy_above_hull_meV_per_atom": 62, "magnetic_order": "none"}, "notes_on_the_results": {"notes": ["The bands have a gap of 1.59 eV, against a gap of 1.59 eV without spin–orbit coupling.", "Within 0.3 eV of their top, the valence bands have maxima at the zone-boundary point k = (0, 1, 0) (one valley) and at the zone-boundary point k = (0, 0, 0.5) (one valley, 0.13 eV lower). Here k is in the reciprocal axes of the conventional cell. Valleys with a barrier of under 15 meV between them count as one.", "At 900 K and light doping, the undoped crystal's own electrons and holes shrink the second set's values, which then hang on the gap.", "The undoped values hang on the gap, and the coefficient above all on the assumption that electrons and holes have the same relaxation time. At 900 K they hold only for a perfect crystal, since a real one's defects can outnumber so few carriers. At 900 K the coefficient can be tens of μV/K off, since the sums count no state over 18 kT from the Fermi level. At 300 and 600 K the gap is too wide for the sums to give them.", "The values without an axis are for grains of all orientations side by side. It can conduct under 5% as well along b as it does at best, so the coefficient there is of little use.", "The highest power factor is sought among the dopings of 10¹⁷ to 10²¹ per cm³ that give the coefficient the carriers' own sign, and leave the Fermi level within 0.5 eV of the gap. At 600 and 900 K it is still rising at one of those limits.", "The remaining notes are on the crystal's structure and ground state.", "Another structure of this formula, one from the Materials Project in space group R3m, lies 40 meV per atom below the crystal."], "on_the_method": {"known_error": "In our only tests with gaps over 1 eV in r²SCAN, on three oxides and TiCoSb, whose gaps reach 2.2 eV, it fell short of all 14 measured coefficients, typically by a third."}}, "run_times": {"this_property": ["r²SCAN+SOC single point with band energies, 3 runs (14 atoms, 60 k-points): from 15 s (bands at 52 k-points) to 30 s (bands at 146 k-points) on 16 vCPUs (AMD EPYC), summing to 60 s.", "BoltzTraP2, band interpolation and Boltzmann transport (14 atoms, 8 bands, 191 irreducible k-points): 5 s on 4 vCPUs (Intel Xeon).", "BoltzTraP2, band interpolation and search for valleys (14 atoms, 8 bands, 191 irreducible k-points): 2 s on 4 vCPUs (Intel Xeon).", "Together these used 16 vCPU-minutes."]}}